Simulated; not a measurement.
{"formula": "YCoP", "space_group": "P6_3/mmc", "property": "electric field gradients and quadrupole couplings", "method": {"name": "r²SCAN", "program": "dft", "known_error": "In our tests on 74 crystals, none a known magnet or with a U, 83 quadrupole couplings lay typically 10% from the measured ones, but small ones can be far off, and in four salts with nearly degenerate d orbitals Fe's Mössbauer splittings were mostly 1.6 to 3 times too large."}, "notes": ["The gradients are for atoms at rest. Vzz is the tensor's principal value of largest size. A coupling is the size of eQVzz/h, for the isotope's tabulated quadrupole moment Q (Stone, IAEA, INDC(NDS)-0833, 2021).", "The gradients are those of the magnetic state, whose order, uneven filling of the orbitals or slight distortion can give a site a gradient or an asymmetry that the structure's symmetry forbids. Where it makes a site's atoms differ, the largest is given. An NQR line leaves out the hyperfine field of that order, which would split it.", "The remaining notes are on the crystal's structure and ground state.", "r²SCAN puts the magnetic metals Cr, Fe and Co too low in energy beside many of their compounds, so one that has been made can seem unstable, most of all where that element is among its competing phases.", "r²SCAN can give a metal moments that are too large, or that the real one lacks, and can choose the wrong order."], "caution": "Some of these results are doubtful; see the notes after them.", "values": {"sites": {"Y": {"Vzz_1e21_V_per_m2": -2.22, "asymmetry": 0.0}, "Co": {"Vzz_1e21_V_per_m2": 1.44, "asymmetry": 0.0, "Vzz_axis": "along c", "isotope": "59Co", "quadrupole_coupling_size_MHz": 14.7, "highest_NQR_line_MHz": 3.14}, "P": {"Vzz_1e21_V_per_m2": 2.82, "asymmetry": 0.0}}}, "structure": {"cell": {"a": 3.79, "c": 8.136}, "sites": [["Y", "2a", 0, 0, 0], ["Co", "2c", "1/3", "2/3", 0.25], ["P", "2d", "1/3", "2/3", 0.75]], "relaxed_in": "r²SCAN", "starting_structure": "a calculated one from the Alexandria database"}, "ground_state": {"method": "r²SCAN", "program": "dft", "energy_above_hull_meV_per_atom": 165, "magnetic_order": "antiferromagnetic"}, "notes_on_the_results": {"notes": ["At Co, a coarser mesh of k-points changes the gradient by 7%.", "By Löwdin's projections, Co's d orbitals hold 8.00 electrons, and dxy + dx²−y² − (dxz + dyz)/2 − dz² is −0.14, with z along the axis of Vzz. These counts move charge from anions to cations, so they compare only between sites with like neighbours, and to about 0.03 electron. A positive imbalance makes Vzz more positive, but uneven p orbitals, which aren't counted, often outweigh it.", "At Y and P, a coarser mesh of k-points may change the gradient by up to a quarter, or by 0.04 × 10²¹ V/m² where it is small."]}, "run_times": {"this_property": ["r²SCAN single point with electric field gradients, 2 runs (6 atoms, spin-polarised): 36 s (2,312 k-points) and 37 s (4,840 k-points) on 16 vCPUs (AMD EPYC).", "r²SCAN single point (6 atoms, 1,014 k-points, spin-polarised): 64 s on 4 vCPUs (AMD EPYC).", "Together these used 24 vCPU-minutes."]}}